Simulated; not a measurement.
{"formula": "KPuO(PO4)", "space_group": "C2/c", "property": "magnetic ground state among collinear orders", "method": {"name": "r²SCAN", "program": "dft", "known_error": "On compounds of Ce, Yb and the actinides in our tests, it told rightly whether a magnet has a net moment or is an antiferromagnet in 29 of 41, and gave moments to 30 of 43 that have no magnetic order."}, "notes": ["The moments are spins alone, and a site's is that within a sphere whose radius is about 0.4 of its atom's shortest bond.", "A label such as O1 counts that element's sites, in the structure's order.", "The values with spin–orbit coupling rest on a further run, with no atom moved and the spins started along c. All the others leave it out. A small change in an actinide's spin doesn't show that the coupling matters little.", "A partly filled 5f shell has several states in r²SCAN, and a calculation can end in one that is up to 0.1 eV per atom above the lowest, with another gap and another ranking of the magnetic orders.", "The moments on plutonium are the spins alone, without the orbital moment, which opposes the spin and is usually as large or larger. The real moments on plutonium, and their order, may be quite different, or they may vanish.", "r²SCAN puts the filled 5f levels of plutonium too high and the empty ones too low, so the real gap may be much wider than r²SCAN's, as it was by 1.5 to 2 eV in our tests of three dioxides.", "With spin–orbit coupling a gap in r²SCAN is usually too narrow, so it needn't be nearer the real one than the gap without."], "caution": "Some of these results are doubtful; see the notes after them.", "values": {"magnetic_order": "ferromagnetic", "kind_of_order_is_decided_in_this_method": false, "net_moment_μB_per_formula_unit": 4.0, "magnetisation_T": 0.38, "site_moments_μB": {"Pu": 3.45, "O1": -0.11}, "with_spin_orbit": {"sizes_of_spin_moments_μB": {"Pu": 3.3}, "net_spin_moment_μB_per_formula_unit": 3.86}, "without_it_on_the_same_k_points": {"sizes_of_spin_moments_μB": {"Pu": 3.45}, "net_spin_moment_μB_per_formula_unit": 4.0}, "list_of_orders": [{"order": "parallel spins", "energy_meV_per_magnetic_atom": 0}, {"order": "spins opposed in none of the Pu–Pu pairs at 3.91 Å, half at 6.00 Å and half at 6.26 Å", "energy_meV_per_magnetic_atom": 0.3}, {"order": "spins opposed in none of the Pu–Pu pairs at 3.91 Å, all at 6.00 Å and all at 6.26 Å", "energy_meV_per_magnetic_atom": 0.6}, {"order": "spins opposed in half of the Pu–Pu pairs at 3.91 Å, half at 6.00 Å and none at 6.26 Å", "energy_meV_per_magnetic_atom": 13.9}, {"order": "spins opposed in all of the Pu–Pu pairs at 3.91 Å, half at 6.00 Å and half at 6.26 Å", "energy_meV_per_magnetic_atom": 25}]}, "structure": {"cell": {"a": 7.24, "b": 9.564, "c": 7.819, "beta": 115.17}, "sites": [["K", "4e", 0, 0.3388, 0.25], ["Pu", "4a", 0, 0, 0], ["P", "4e", 0, 0.6854, 0.25], ["O", "4e", 0, 0.0719, 0.25], ["O", "8f", 0.0839, 0.221, 0.6368], ["O", "8f", 0.1706, 0.4105, 0.887]], "relaxed_in": "r²SCAN", "starting_structure": "a calculated one from the Alexandria database"}, "ground_state": {"method": "r²SCAN", "program": "dft", "energy_above_hull_meV_per_atom": 22}, "notes_on_the_results": {"notes": ["By their coarse meshes of k-points, the list's energies can be several meV off.", "The magnetic order is undecided, since the lowest states are too close to rank with confidence. One of them has opposed spins and no net moment, and the values are for another. The pairs that O bridges at over 140° are Pu–O–Pu at 3.91 Å (141°).", "This is the lowest state found from ten collinear starts. The list's distances and energies, per Pu, are from rougher runs with fewer k-points, on the structure relaxed from parallel spins. With the full k-points, and relaxed only where that promised a gain, the best other state lies 0.3 meV per Pu higher. The list leaves out further states, from +14.1 up."]}}